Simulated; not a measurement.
{"formula": "Tl3SnV2F9", "space_group": "P-3m1", "property": "relaxed structure and formation energy", "method": {"name": "r²SCAN+U (U = 1 eV on V)", "program": "our DFT code", "known_error": "On oxides and halides with a U in our tests, it missed measured formation enthalpies by 0.03 eV per atom and volumes by 1% on average. Its competing phases and elements may have used any of our builds. Put on one zero, their energies agreed within 0.13 meV per atom in nine of ten, but about one magnetic run in fifty ended in another state."}, "notes": ["A learned potential took the relaxation's first steps, and DFT finished it. No distortion of lower symmetry was looked for, except any that an order of spins or orbitals brings, so the crystal may be unstable against one.", "The values with spin–orbit coupling rest on a further run, with no atom moved and the spins started along c. All the others leave it out. In our tests on six compounds, our DFT code and VASP differed by 0.01 eV per atom on average in the coupling's effect on the formation energy.", "The hull is built from a list of measured and predicted phases of these elements, in the same method. Most of those were relaxed by a learned potential and then loosely by DFT, which in a few left the potential's cell as it was.", "The energies of the metals with a U, and of O₂, F₂ and Cl₂, each have a shift that is fitted to measured formation enthalpies.", "In our tests on fluorides of Cr and Co, the method favoured the metal's higher valence by about 0.2 eV per metal atom, which bears on the energy above the hull.", "A label such as Tl1 counts that element's sites, in the structure's order.", "Our list of phases has no other structure of this formula, so none was compared.", "In our tests on five chlorides and bromides, the gap in r²SCAN with a U was up to 1.5 eV too narrow. We have tested no fluoride, whose gap may be several eV too narrow.", "With spin–orbit coupling a gap in r²SCAN+U is usually too narrow, so it needn't be nearer the real one than the gap without.", "r²SCAN+U can choose the wrong magnetic order, or give one to a crystal that really has none."], "values": {"formation_energy_eV_per_atom": -2.435, "energy_above_hull_meV_per_atom": 90, "band_gap_eV": 1.22, "gap_is_direct": false, "least_direct_gap_eV": 1.23, "density_g_per_cm3": 6.78, "volume_Å3_per_atom": 16.4, "magnetic_order": "antiferromagnetic", "kind_of_order_is_decided_in_this_method": true, "net_moment_μB_per_formula_unit": 0.0, "formation_energy_with_spin_orbit_eV_per_atom": -2.393, "band_gap_with_spin_orbit_eV": 0.97, "dimensions_of_bonding": 3, "is_polar": false, "nearest_neighbours_Å": {"V–F": 2.06, "Sn–F": 2.35, "Tl–F": 2.93}, "neighbours": {"Tl1": "12 F (6 at 2.98 and 6 at 3.04 Å) [TlF₁₂ cuboctahedron]", "Tl2": "12 F (3 at 2.93, 6 at 3.04 and 3 at 3.43 Å)", "Sn": "6 F at 2.35 Å [SnF₆ octahedron, angles 84 to 96°]", "V": "6 F (3 at 2.06 and 3 at 2.11 Å) [VF₆ octahedron]", "F1": "2 V at 2.11 Å (180° apart) and 4 Tl (2 at 2.93 and 2 at 3.04 Å)", "F2": "1 V at 2.06 Å, 1 Sn at 2.35 Å (V–F–Sn 176°) and 4 Tl (1 at 2.98, 2 at 3.04 and 1 at 3.43 Å)"}, "shortest_distances_of_other_pairs_Å": {"Tl–V": 3.52, "Tl–Sn": 3.82}, "lowest_mixture_of_other_formulas": [{"formula": "Tl2VF5", "space_group": "C2/c", "share_of_atoms": 0.533, "formation_energy_eV_per_atom": -2.614, "structure_is_from": "Alexandria"}, {"formula": "TlVF4", "space_group": "C2/c", "share_of_atoms": 0.4, "formation_energy_eV_per_atom": -2.828, "structure_is_by_analogy": true}, {"formula": "Sn", "share_of_atoms": 0.067}], "energy_above_that_mixture_meV_per_atom": 90}, "structure": {"cell": {"a": 6.077, "c": 7.689}, "sites": [["Tl", "1a", 0, 0, 0], ["Tl", "2d", "1/3", "2/3", 0.3051], ["Sn", "1b", 0, 0, 0.5], ["V", "2d", "1/3", "2/3", 0.8479], ["F", "3e", 0.5, 0, 0], ["F", "6i", 0.1735, 0.8265, 0.6931]], "relaxed_in": "r²SCAN+U (U = 1 eV on V)", "before_relaxation": {"source": "a calculated one from the Alexandria database", "space_group": "P-3m1", "cell": {"a": 6.203, "c": 7.807}, "sites": [["Tl", "1a", 0, 0, 0], ["Tl", "2d", "1/3", "2/3", 0.3057], ["Sn", "1b", 0, 0, 0.5], ["V", "2d", "1/3", "2/3", 0.8458], ["F", "3e", 0.5, 0, 0], ["F", "6i", 0.1732, 0.8268, 0.69]]}}, "notes_on_the_results": {"notes": ["Through its 12 F, Tl1 shares faces with 6 Tl, 2 Sn and 6 V, and corners with 12 Tl. Through its 12 F, Tl2 shares faces with 6 Tl, 3 Sn and 5 V, and corners with 12 Tl. Through its 6 F, Sn shares faces with 8 Tl, and corners with 6 V. Through its 6 F, V shares faces with 8 Tl, and corners with 3 Sn and 3 V (V–F–V 180°).", "The formation energy is relative to hcp Tl, grey Sn, V's fitted energy and F₂'s fitted energy.", "Occupations of the d shells' natural orbitals, out of 1 for each spin, with U = 1 eV on V: V, majority 0.99 × 2, 0.98, 0.11 × 2 and minority 0.10 × 2, 0.04 × 3.", "The band gap is indirect, from M to a point near k = (0.31, 0.31, 0.5). The least direct gap lies at a point near k = (0.31, 0.31, 0.5). Here k is in the reciprocal axes of the conventional cell."]}, "run_times": {"relaxation_and_ground_state": ["The learned potential PET-OMat, first guess at the structure, which DFT may not use (15 atoms): 14 s on 4 vCPUs (AMD EPYC).", "Our DFT code, r²SCAN+U single point, 6 runs (spin-polarised): from 6 s (15 atoms, 36 k-points, light settings) to 12 s (30 atoms, 24 k-points, light settings) on 4 vCPUs, summing to 54 s.", "Our DFT code, r²SCAN+U single point, 4 runs (30 atoms, spin-polarised, light settings): from 7 s (18 k-points) to 13 s (24 k-points) on 16 vCPUs, summing to 37 s.", "Our DFT code, r²SCAN+U relaxation, 3 runs (15 atoms, spin-polarised): from 6 s (36 k-points, 5 steps) to 22 s (144 k-points, 4 steps) on 16 vCPUs, summing to 34 s.", "Our DFT code, r²SCAN+U single point, 2 runs (15 atoms, 36 k-points, light settings): 8 to 25 s each on 4 vCPUs (AMD EPYC).", "Our DFT code, r²SCAN+U single point with band energies, 3 runs (15 atoms, 144 k-points, spin-polarised): from 8 s (bands at 17 k-points) to 25 s (bands at 39 k-points) on 16 vCPUs, summing to 47 s.", "Our DFT code, r²SCAN+U single point with band energies (15 atoms, 36 k-points, bands at 8 k-points, spin-polarised): 12 s on 4 vCPUs (AMD EPYC).", "Our DFT code, r²SCAN+U+SOC single point with band energies, 2 runs (15 atoms, 36 k-points): 12 s (with a search for the band edges over many further k-points) and 15 s (bands at 8 k-points) on 16 vCPUs.", "Together these used 46 vCPU-minutes."]}}